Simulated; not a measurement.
{"formula": "NaMgPuCl6", "space_group": "P-31c", "property": "Bader charges", "method": {"name": "r²SCAN+U (U = 1 eV on Pu), with Bader's analysis of the density", "program": "our DFT code", "known_error": "In our tests on over 100 crystals, our DFT code's and VASP's mean charges of an element differed by 0.01 e in the median, and by about 0.3 e at most, in perchlorates, where our DFT code's match a calculation with all the electrons."}, "notes": ["A Bader charge is not an oxidation state: in a salt it's usually smaller, and in an alloy it also counts how the atoms share the space.", "Our own script averages the atoms' charges, and gives any maximum of the density on a bond between two like atoms of a non-metal or metalloid to those atoms.", "The values leave out spin–orbit coupling.", "The remaining notes are on the crystal's structure and ground state.", "With spin–orbit coupling a gap in r²SCAN+U is usually too narrow, so it needn't be nearer the real one than the gap without.", "r²SCAN+U can choose the wrong magnetic order, or give one to a crystal that really has none."], "caution": "The crystal's structure or ground state is in some doubt; see the notes after the results.", "structure": {"cell": {"a": 6.76, "c": 12.118}, "sites": [["Na", "2b", 0, 0, 0], ["Mg", "2c", "1/3", "2/3", 0.25], ["Pu", "2d", "2/3", "1/3", 0.25], ["Cl", "12i", 0.0254, 0.364, 0.1313]], "relaxed_in": "r²SCAN+U (U = 1 eV on Pu)", "starting_structure": "a calculated one from the Alexandria database"}, "values": {"mean_charges_e": {"Na": 0.9, "Mg": 1.74, "Pu": 2.08, "Cl": -0.79}, "mean_basin_volumes_Å3": {"Na": 9.9, "Mg": 5.5, "Pu": 20.6, "Cl": 33.7}}, "ground_state": {"method": "r²SCAN+U", "program": "our DFT code", "energy_above_hull_meV_per_atom": 24, "magnetic_order": "ferromagnetic", "kind_of_order_is_decided_in_this_method": false}, "notes_on_the_results": {"notes": ["The remaining notes are on the crystal's structure and ground state.", "The ground state's moments on plutonium are the spins alone, without the orbital moments that spin–orbit coupling brings. The real moments on plutonium, and their order, may be quite different, or they may vanish.", "The magnetic order is undecided, since the lowest states are too close to rank with confidence.", "An order of the f orbitals strains the crystal by up to 0.3%, which is averaged out in the structure that is given."]}, "run_times": {"this_property": ["Our DFT code, r²SCAN+U single point with Bader charges (18 atoms, 96 k-points, spin-polarised): 91 s on 16 vCPUs (Intel Xeon)."]}}